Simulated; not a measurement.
{"formula": "Bi2MnTe4", "space_group": "R-3m", "property": "the electronic and static permittivities, Born charges and optical vibrations at Γ", "method": {"name": "the dielectric response, starting from the crystal as relaxed in r²SCAN+D3", "program": "our DFT code", "in_general": "Perturbation theory gives the electronic permittivity and, except in most magnets, the Born charges. Where it can't take the ground state's functional, another stands in. Harmonic vibrations give the ions' part. Against measurements, r²SCAN's electronic permittivity was typically 5% off (HSE06's 2%), at worst 31% high or 66% low, and the top frequency 3%. Across 120 crystals, r²SCAN's static permittivity was typically 4% off below 20, and 21% above. Our DFT code gives the electrons' response and force constants. A repeat uses VASP. Our own scripts take slopes where runs give only forces or Berry phases, impose symmetry and sum rules, find the modes, and apply Gonze and Lee's formulas."}, "caution": "Some of these results are doubtful; see the notes after them.", "structure": {"cell": {"a": 4.307, "c": 41.698}, "sites": [["Bi", "6c", 0, 0, 0.4216], ["Mn", "3a", 0, 0, 0], ["Te", "6c", 0, 0, 0.1298], ["Te", "6c", 0, 0, 0.2963]], "relaxed_in": "r²SCAN+D3", "starting_structure": "a measured one from the Crystallography Open Database"}, "values": {"electronic_permittivity": null, "static_permittivity": null, "refractive_index": null, "birefringence": null, "lowest_optical_vibration_at_Γ_in_cm⁻¹": null, "highest_vibration_at_Γ_without_the_longitudinal_shift_in_cm⁻¹": null, "highest_vibration_at_Γ_with_the_longitudinal_shift_in_cm⁻¹": null}, "notes_on_the_results": {"notes": ["Our DFT code calculated the vibrations at Γ and the Born charges in r²SCAN+D3, from the forces and the Berry phases with atoms moved, for the relaxed crystal, in its magnetic order. Perturbation theory here doesn't take that functional with spin, so the electronic permittivity is PBEsol+U's, on the same structure. HSE06 gave no electronic permittivity. The response to a field didn't converge with the k-points of our usual mesh, and no finer one was run. So PBEsol stood in, with a U of 3.9 eV on Mn. In our tests PBEsol+U's value was 8 to 34% above HSE06's in seven magnets, so it doesn't compare well with another crystal's in HSE06.", "This tool's values are printed only as calculated, and are too unsure to count as results. The response to a field didn't converge with the k-points of our usual mesh, and a run on a finer one gave no result. Our DFT code puts the error of ε∞ at 3.7.", "Electronic permittivity ε∞, with the ions held: 22.94 in the plane of a and b and 18.44 along c, with a mean of 21.44. Well below the gap and above the vibrations, the mean gives a refractive index of 4.630, and the birefringence is 0.496, with the lower index for a field along c.", "Born charges in e, as means over directions: Bi +5.08 (principal values +2.78, +6.24 and +6.24), Mn +3.53 (principal values +2.93, +3.83 and +3.83), Te1 −2.76 (principal values −3.68, −3.68 and −0.93), Te2 −4.09 (principal values −4.47, −4.47 and −3.31).", "Static permittivity, with the ions free and the cell held: 66.4 in the plane of a and b and 24.5 along c, with a mean of 52.4. Of the 31.0 that the ions add to the mean, 16.4 comes from the vibration at 55 cm⁻¹ (kinetic energy 55% Te and 36% Bi) and 11.5 from that at 95 cm⁻¹ (60% Te, 24% Mn and 16% Bi). The polar vibrations' mean frequency, weighted by what each adds and taken over inverse squares, is 67 cm⁻¹.", "Optical vibrations at Γ, without the longitudinal shift, in cm⁻¹: 29 (×2), 48, 55* (×2), 71 (×2), 86*, 95* (×2), 110 (×2), 121, 129* (×2), 138*, 153, 158*. Those marked * are infrared-active. The lowest one's kinetic energy is 66% Bi and 34% Te, and the highest one's 51% Mn, 26% Te and 23% Bi. With the field that a long polar wave brings, the highest frequency in any direction is 161 cm⁻¹, and that vibration's kinetic energy is 76% Mn and 18% Te.", "For comparison, the crystal was relaxed again and calculated wholly in PBEsol, with a U of 3.9 eV on Mn, without dispersion forces. Its volume there is 2.4% smaller. That gives a mean electronic permittivity of 25.19 and a static one of 58.1, with the lowest vibration at 31 cm⁻¹."], "on_the_method": {"caveats": ["This tool's values are printed only as calculated, and are too unsure to count as results.", "Our DFT code calculated the vibrations at Γ and the Born charges in r²SCAN+D3, from the forces and the Berry phases with atoms moved, for the relaxed crystal, in its magnetic order. Perturbation theory here doesn't take that functional with spin, so the electronic permittivity is PBEsol+U's, on the same structure. HSE06 gave no electronic permittivity. The response to a field didn't converge with the k-points of our usual mesh, and no finer one was run. So PBEsol stood in, with a U of 3.9 eV on Mn. In our tests PBEsol+U's value was 8 to 34% above HSE06's in seven magnets, so it doesn't compare well with another crystal's in HSE06.", "D3's coefficients change steeply with this crystal's size, which may have given it a false cell, energy, modulus or magnetic order."]}}, "run_times": {"this_calculation": ["Our DFT code, r²SCAN+D3 finite-difference Γ-point phonons with their ground state (14 atoms, 49 k-points, spin-polarised): 3.5 min on 16 vCPUs (AMD EPYC).", "Our DFT code, r²SCAN+D3 single point with Berry-phase polarisation, 8 runs (14 atoms, 9×9×9 k-mesh, spin-polarised): 7.8 to 17 min each on 32 vCPUs, summing to 99 min.", "Our DFT code, HSE06 single point (14 atoms, 25 k-points, spin-polarised): 3.5 min on 16 vCPUs (AMD EPYC).", "Our DFT code, HSE06 DFPT permittivity and Born charges with their ground state (14 atoms, 25 k-points, spin-polarised): 1.9 h on 32 vCPUs (Intel Xeon).", "Our DFT code, PBEsol+U single point, 2 runs (14 atoms, spin-polarised): 13 s (100 k-points) and 25 s (49 k-points) on 4 vCPUs.", "Our DFT code, PBEsol+U single point (14 atoms, 200 k-points, spin-polarised): 13 s on 16 vCPUs (AMD EPYC).", "Our DFT code, PBEsol+U single point with band energies, 4 runs (14 atoms, 100 k-points, spin-polarised): from 12 s (bands at 27 k-points) to 41 s (bands at 58 k-points) on 16 vCPUs, summing to 89 s.", "Our DFT code, PBEsol+U single point with band energies (14 atoms, 100 k-points, bands at 6 k-points, spin-polarised): 17 s on 4 vCPUs (AMD EPYC).", "Our DFT code, PBEsol+U DFPT permittivity and Born charges with their ground state, 2 runs (14 atoms, spin-polarised): 19 min (100 k-points, 240-point k-mesh for the field's response in a reduced basis) and 24 min (392 k-points) on 32 vCPUs.", "Our DFT code, PBEsol+U relaxation, 2 runs (14 atoms, spin-polarised): 17 s (100 k-points, 3 steps) and 46 s (49 k-points, 7 steps) on 16 vCPUs (AMD EPYC).", "Our DFT code, PBEsol+U DFPT Γ-point phonons, permittivity and Born charges with their ground state (14 atoms, 100 k-points, spin-polarised): 94 min on 32 vCPUs (Intel Xeon).", "Together these used 190 vCPU-hours."]}}